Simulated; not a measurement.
{"formula": "ScNiZn4", "space_group": "Pmma", "property": "relaxed structure and formation energy", "method": {"name": "r²SCAN", "program": "dft", "known_error": "On alloys and other crystals with few anions or none in our tests, it missed measured formation enthalpies by 0.05 eV per atom and volumes by 1.5% on average. Its competing phases and elements may have used any of our builds. Put on one zero, their energies agreed within 0.13 meV per atom in nine of ten, but about one magnetic run in fifty ended in another state."}, "notes": ["A learned potential took the relaxation's first steps, and DFT finished it. No distortion of lower symmetry was looked for, except any that an order of spins or orbitals brings, so the crystal may be unstable against one.", "The hull is built from a list of measured and predicted phases of these elements, in the same method. Most of those were relaxed by a learned potential and then loosely by DFT, which in a few left the potential's cell as it was.", "In our tests the cohesive energies of 22 transition metals missed by 0.4 eV per atom on average, and a compound carries its elements' errors in proportion.", "The states at the Fermi level are averaged over about 0.1 eV.", "A label such as Zn1 counts that element's sites, in the structure's order.", "The formation energy is relative to hcp Sc (ferromagnetic in r²SCAN, unlike the real metal; the moments lower that metal by about 40 meV per Sc atom), ferromagnetic fcc Ni and hcp Zn."], "structure": {"cell": {"a": 7.005, "b": 3.975, "c": 6.46}, "sites": [["Sc", "2e", 0.25, 0, 0.3873], ["Ni", "2e", 0.25, 0, 0.7698], ["Zn", "2a", 0, 0, 0], ["Zn", "2f", 0.25, 0.5, 0.0469], ["Zn", "4j", 0.057, 0.5, 0.6879]], "relaxed_in": "r²SCAN", "before_relaxation": {"source": "a calculated one from the Alexandria database", "space_group": "Pmma", "cell": {"a": 7.567, "b": 3.775, "c": 6.559}, "sites": [["Sc", "2e", 0.25, 0, 0.3932], ["Ni", "2e", 0.25, 0, 0.7821], ["Zn", "2a", 0, 0, 0], ["Zn", "2f", 0.25, 0.5, 0.0555], ["Zn", "4j", 0.051, 0.5, 0.6885]]}}, "values": {"formation_energy_eV_per_atom": -0.302, "energy_above_hull_meV_per_atom": 39, "cohesive_energy_eV_per_atom": 2.73, "band_gap_eV": 0.0, "states_at_fermi_level_per_eV_per_atom": 0.41, "unenhanced_sommerfeld_coefficient_mJ_per_K2_per_mol_of_atoms": 0.96, "density_g_per_cm3": 6.74, "volume_Å3_per_atom": 14.99, "magnetic_order": "none", "dimensions_of_bonding": 3, "is_polar": false, "nearest_neighbours_Å": {"Ni–Zn": 2.3, "Sc–Ni": 2.47, "Zn–Zn": 2.56}, "neighbours": {"Sc": "1 Ni at 2.47 Å and 12 Zn at 2.96 to 3.09 Å", "Ni": "8 Zn (2 at 2.30, 4 at 2.46 and 2 at 2.67 Å) and 1 Sc at 2.47 Å", "Zn1": "2 Ni at 2.30 Å (180° apart), 8 Zn (4 at 2.67 and 4 at 2.86 Å) and 2 Sc at 3.05 Å", "Zn2": "8 Zn (4 at 2.67, 2 at 2.68 and 2 at 2.75 Å), 2 Ni at 2.67 Å and 2 Sc at 2.96 Å [distorted cuboctahedron]", "Zn3": "2 Ni at 2.46 Å, 6 Zn at 2.56 to 2.86 Å and 4 Sc (2 at 2.97 and 2 at 3.09 Å)"}, "shortest_distances_of_other_pairs_Å": {"Sc–Sc": 3.79, "Ni–Ni": 3.97}, "lowest_mixture_of_other_formulas": [{"formula": "ScZn3", "space_group": "Pnma", "share_of_atoms": 0.389, "formation_energy_eV_per_atom": -0.359, "structure_is_by_analogy": true}, {"formula": "ScNi3Zn9", "space_group": "C2/m", "share_of_atoms": 0.361, "formation_energy_eV_per_atom": -0.272, "structure_is_from": "Alexandria"}, {"formula": "ScNi2Zn3", "space_group": "Imm2", "share_of_atoms": 0.25, "formation_energy_eV_per_atom": -0.379, "structure_is_from": "our own calculations"}], "energy_above_that_mixture_meV_per_atom": 31}, "notes_on_the_results": {"notes": ["The crystal lies 39 meV per atom above another structure of this formula, one from our own calculations in space group P-62m. That structure has a formation energy of −0.341 eV per atom and 14.6 Å³ per atom, and is listed with 18 atoms in its primitive cell. On its own mesh of k-points, that structure's gap is zero in r²SCAN.", "No lower state came from starting with parallel or opposed spins."]}, "run_times": {"relaxation_and_ground_state": ["The learned potential PET-OMat, first guess at the structure, which DFT may not use (12 atoms): 7 s on 4 vCPUs (Intel Xeon).", "r²SCAN single point, 12 runs: from 7 s (12 atoms, 192 k-points, light settings) to 78 s (24 atoms, 96 k-points, spin-polarised, light settings) on 4 vCPUs, summing to 6.5 min.", "r²SCAN single point (24 atoms, 96 k-points, spin-polarised, light settings): 16 s on 16 vCPUs (AMD EPYC).", "r²SCAN relaxation, 2 runs (12 atoms, 224 k-points): 28 s (2 steps) and 33 s (10 steps) on 4 vCPUs.", "r²SCAN relaxation (12 atoms, 540 k-points, 5 steps): 13 s on 16 vCPUs (AMD EPYC).", "r²SCAN single point with band energies (12 atoms, 240 k-points, bands at 224 k-points): 8 s on 16 vCPUs (AMD EPYC).", "Together these used 40 vCPU-minutes."]}}